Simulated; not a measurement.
{"formula": "CsBi2", "space_group": "Fd-3m", "property": "sound speeds, the Debye temperature, and rough estimates of the thermal conductivity", "method": {"name": "Christoffel's equation for sound, starting from the crystal as relaxed in optB86b-vdW", "program": "VASP 6.6.1", "run_in": "optB86b-vdW", "by_quantity": ["Debye temperature, longitudinal speed of sound, transverse speed of sound: optB86b-vdW, from the elastic constants"], "in_general": "The elastic constants, from strained cells in the ground state's own method, give the speeds and the Debye temperature. Cahill's model gives the conductivity of a glass, and Slack's formula a rough one for the crystal, with no scattering calculated and the anharmonicity guessed from Poisson's ratio. In our test on 51 measured crystals, with r²SCAN's elastic constants, Slack's was typically off by a factor of 2.6, either way. The ground state's own program gives the stresses. Our own scripts fit the elastic constants to them, and apply the published formulas."}, "values": {"longitudinal_sound_speed_of_a_polycrystal_in_km/s": 2.43, "shear_sound_speed_of_a_polycrystal_in_km/s": 1.22, "Debye_mean_of_the_sound_speeds_in_km/s": 1.37, "highest_sound_speed_in_any_direction_in_km/s": 2.5, "lowest_sound_speed_in_any_direction_in_km/s": 1.16, "acoustic_impedance_of_a_polycrystal_in_MRayl": 19.6, "Debye_temperature_from_the_elastic_constants_in_K": 122, "least_lattice_thermal_conductivity_at_300_K_by_Cahill's_model_in_W/(m_K)": 0.24, "lattice_thermal_conductivity_at_300_K_by_Slack's_formula_in_W/(m_K)": null}, "structure": {"origin_choice": 2, "cell": {"a": 9.683}, "sites": [["Cs", "8a", 0.125, 0.125, 0.125], ["Bi", "16d", 0.5, 0.5, 0.5]], "relaxed_in": "optB86b-vdW", "starting_structure": "a calculated one from the Materials Project"}, "notes_on_the_results": {"notes": ["Sound, from the elastic constants by VASP's optB86b-vdW: in a polycrystal 2.43 km/s lengthwise and 1.22 in shear, from a bulk modulus of 31.4 GPa, a shear modulus of 12.1 GPa and a density of 8.06 g/cm³. Its acoustic impedance is 19.6 MRayl.", "The three waves' speeds in km/s are 2.50, 1.16 and 1.16 along a. Over all directions they range from 1.16 to 2.50.", "Debye temperature: 122 K, from a mean speed of 1.37 km/s, which is over the single crystal's directions and weights the slowest waves most.", "Cahill's model gives 0.24 W/(m K) at 300 K for the conductivity that its lattice would have as a glass, which is roughly the least that it could have.", "In optB86b-vdW it is a metal, whose electrons carry and scatter heat, so Slack's estimate is left out."]}, "run_times": {"this_calculation": ["The learned potential PET-OMat, finite-difference Hessian to precondition DFT's relaxation, 2 runs (6 atoms): 8 s each on 4 vCPUs (Intel Xeon).", "VASP, optB86b-vdW relaxation in a fixed cell for the elastic constants, 2 runs (6 atoms, 10×10×10 k-mesh, 2 steps): 7.6 to 15 min each on 16 vCPUs (AMD EPYC).", "Together these used 6.1 vCPU-hours."]}}